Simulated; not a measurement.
{"material": "amorphous La₂O₃", "defect": "Ir in place of La", "method": "These results are calculated by density functional theory, in the hybrid HSE06 unless a key names another functional. The film is modelled by 6 periodic cells, with no surface, which were chosen from 9 for a low energy and a wide gap. First the learned potential PET-MAD-S 1.6 quenched them from the melt at about 400 K/ps, with springs to keep hot anions from pairing. r²SCAN then aged each by keeping whichever of over 100 local disturbances lowered it, and r²SCAN+rVV10 relaxed it to zero stress. Plain r²SCAN then relaxed its atoms once more. Each site is a random La atom of a cell. The film only relaxes about the defect, and isn't melted or annealed with it, so an impurity that was there during growth may be bonded otherwise. Our plane-wave PAW DFT code relaxed each charge at fixed volume and spin, first in r²SCAN (500 eV) from distorted starts and from the neighbouring charges' structures, and then in HSE06 (450 eV) from the best of those, at Γ. Spin–orbit coupling and zero-point motion are left out. Charged cells have Kumagai and Oba's correction, and vertical levels that of Gake et al., both in our own code, with the film's dielectric constants from perturbation theory in r²SCAN, at Γ in one to three of its cells.", "known_error": "In our tests, mostly on vacancies, H and main-group guests in oxides and nitrides, a site's thermodynamic level in HSE06 moved by 0.05 eV in VASP at the same structures (root mean square), by 0.2 in a cell four times as large, and by 0.2 with 60% more starts, which moved a mean of six sites by 0.1. Most hardly moved, and a few by 1 eV or more. Those starts moved HSE06's vertical levels by 0.4 eV, and formation energies in both HSE06 and r²SCAN by 0.2, apart from two sites in Si₃N₄. Where we compared them, HSE06's gaps of such cells lay from about 1.5 eV under measured ones (SiO₂ and AlN) to about 1 over (Nb₂O₅), so whether a level near an edge is in a real film's gap isn't settled.", "check_against_measurements": "In HSE06, eleven vertical levels in amorphous oxides were 0.9 eV from measured absorption, photoemission and detrapping energies (root mean square), which misses our bar of 0.6, though an absorption also has the attraction that these leave out. The error in a change was 1.2 eV, against 2.1 for predicting none. HSE06's thermodynamic levels in two silicate glasses failed against redox potentials in melts: under 80% of pairs were in order, and changes were worse than predicting none. A melt compensates each charge and these cells don't, and the errors follow the defect's charge, by about 1 eV for each unit.", "definitions": "A level is the Fermi level at which two relaxed charges are equal in energy, whatever barrier lies between them. A vertical level keeps the atoms of its first charge, and has no attraction between electron and hole. Each method's edges are its own highest filled and lowest empty levels of the same cell with nothing added. They can be tail states, and they and the film's own traps can lie on the miscoordinated atoms that a fast quench leaves. U is the level at which a charge gains an electron less that at which it loses one. It is given only at sites where every carrier is on or beside the defect, and the spin on the Ir changes in both steps with no bond between anions made or broken, so its mean needn't be the difference of the mean levels. A carrier counts as spread if under about half of it lies in a sphere of 15 atoms' volume. So small a cell can't hold a shallow, hydrogen-like state. A state with no unpaired electron is spin-restricted. Each method has its own state of each charge, which is the lowest that it found, except that one with a spread carrier has to be 0.7 eV lower to count, and one with a carrier trapped elsewhere 0.5 eV. Charges that weren't tried can be lower, as the film itself can trap further carriers. A bond is any contact within 0.45 Å of the covalent radii's sum that no third atom bridges at over 80°. Formation energies have the Fermi level at the method's own valence edge, and exchange atoms with fcc Ir and double hcp La. They leave out what the glass itself gained, where undoing the defect shows a gain. If the Ir held all the change, its formal valence would be the charge plus 3. An atom's spin or share is that in its Voronoi cell.", "charges_tried": ["+2", "+1", "0", "−1", "−2"], "site": "1 of 6", "place_angstrom": [4.69, 2.47, 7.89], "bonds_of_the_La_that_was_there_in_r2scan": "O at 2.38, O at 2.39, O at 2.40, O at 2.41, O at 2.46, O at 2.62 Å", "the_host_cells_atoms_by_number_of_bonds_in_r2scan": {"La": {"5": 2, "6": 22, "7": 17, "8": 1}, "O": {"3": 2, "4": 44, "5": 15, "6": 2}}, "structure_before_relaxing_made_from_the_r2scan_host": {"lattice_angstrom": [[12.027, 0.23, 0.23], [0.225, 12.414, -0.317], [0.245, -0.328, 12.133]], "positions_angstrom": {"La1": [8.21, 11.82, 6.51], "La2": [6.06, 0.1, 10.28], "La3": [2.31, 11.12, 9.7], "La4": [4.23, 10.18, 3.52], "La5": [5.82, 3.58, 11.82], "La6": [10.24, 11.91, 10.28], "La7": [8.06, 4.83, 2.61], "La8": [2.68, 5.59, 10.48], "La9": [1.64, 2.22, 10.28], "La10": [10.46, 7.85, 5.32], "La11": [8.44, 8.94, 8.68], "La12": [3.69, 0.41, 1.14], "La13": [8.68, 6.9, 11.78], "La14": [6.08, 7.59, 5.55], "La15": [1.89, 1.33, 4.78], "La16": [1.86, 6.72, 3.96], "La17": [10.92, 2.04, 8.06], "La18": [7.89, 3.05, 5.91], "La19": [10.48, 9.98, 0.78], "La20": [12.02, 8.44, 9.94], "La21": [5.65, 0.74, 4.33], "La22": [10.21, 0.74, 4.25], "La23": [6.44, 10.21, 0.36], "La24": [6.69, 5.4, 8.74], "La25": [4.8, 11.11, 6.89], "La26": [12.77, 10.44, 3.64], "La27": [10.15, 3.08, 11.61], "La28": [5.02, 7.0, 1.94], "La29": [11.16, 4.2, 4.68], "La30": [8.05, 9.98, 3.64], "La31": [2.45, 8.18, 7.1], "La32": [12.13, 0.87, 1.32], "La33": [2.09, 3.74, 1.67], "La34": [11.43, 6.48, 1.63], "La35": [10.75, 5.68, 8.29], "La36": [7.64, 1.15, 1.41], "La37": [1.79, 4.49, 6.97], "La38": [4.96, 8.41, 9.93], "La39": [-0.36, 10.62, 6.63], "La40": [4.68, 4.27, 4.52], "La41": [2.13, 8.89, 0.52], "O42": [6.67, 15.31, 3.55], "O43": [10.18, 0.83, 12.66], "O44": [6.18, 3.08, 9.66], "O45": [8.02, 11.68, 11.45], "O46": [12.71, 5.19, 3.24], "O47": [3.74, 9.72, 8.36], "O48": [10.08, 10.51, 5.04], "O49": [8.19, 8.41, 5.53], "O50": [3.61, -0.27, 5.23], "O51": [4.93, 5.98, 10.16], "O52": [11.24, 11.61, 2.31], "O53": [4.13, 9.05, 5.65], "O54": [0.99, 9.72, 8.24], "O55": [7.79, 3.27, 0.75], "O56": [0.81, 8.76, 5.38], "O57": [8.37, 9.17, 1.33], "O58": [9.26, 3.05, 3.93], "O59": [9.66, 4.15, 6.99], "O60": [2.84, 3.67, 8.86], "O61": [6.36, 1.2, 6.61], "O62": [0.34, 0.31, 9.21], "O63": [3.15, 6.08, 5.79], "O64": [12.26, -0.14, 5.5], "O65": [0.18, 1.83, 3.12], "O66": [6.65, 5.93, 0.74], "O67": [6.82, 10.91, 8.23], "O68": [5.76, 1.3, 12.34], "O69": [12.46, 2.97, 6.36], "O70": [11.65, 3.73, 9.54], "O71": [9.92, 6.11, 3.69], "O72": [10.47, 8.05, 7.76], "O73": [12.19, 3.25, 0.33], "O74": [6.25, 5.93, 3.83], "O75": [5.4, -0.7, 2.39], "O76": [9.75, 11.13, 8.1], "O77": [3.37, 2.08, 2.91], "O78": [2.57, 8.07, 10.4], "O79": [2.37, 11.26, 1.96], "O80": [3.37, 2.91, 5.96], "O81": [1.17, 6.3, 8.57], "O82": [11.95, 6.03, 6.03], "O83": [6.0, 8.74, 3.21], "O84": [3.52, 5.35, 2.78], "O85": [7.18, 8.46, 10.69], "O86": [1.92, 6.2, 12.65], "O87": [3.96, 0.41, 8.9], "O88": [8.23, 12.45, 3.33], "O89": [9.57, 5.42, 0.74], "O90": [2.79, 8.46, 2.81], "O91": [9.47, 1.61, 9.86], "O92": [2.41, 12.83, 11.41], "O93": [6.44, 10.93, 5.06], "O94": [6.06, 4.38, 6.74], "O95": [6.32, 7.57, 7.95], "O96": [8.83, 6.16, 9.56], "O97": [11.71, 8.67, 2.54], "O98": [3.4, 3.55, 11.76], "O99": [4.47, 8.76, 0.38], "O100": [9.95, 9.49, 10.46], "O101": [0.57, 10.22, 11.31], "O102": [11.13, 7.52, 11.95], "O103": [4.73, -1.43, 11.38], "O104": [9.4, 1.2, 6.42], "Ir105": [4.69, 2.47, 7.89]}}, "gap_in_hse06_ev": 4.92, "gap_in_r2scan_ev": 3.86, "levels": [{"charges": "+2/+1", "above_valence_edge_in_hse06_ev": 2.29, "below_conduction_edge_in_hse06_ev": 2.63, "above_valence_edge_in_r2scan_ev": 1.48}, {"charges": "+1/0", "above_valence_edge_in_hse06_ev": 1.97, "below_conduction_edge_in_hse06_ev": 2.95, "above_valence_edge_in_r2scan_ev": 1.33}, {"charges": "0/−1", "above_valence_edge_in_hse06_ev": 2.79, "below_conduction_edge_in_hse06_ev": 2.13, "above_valence_edge_in_r2scan_ev": 2.06}, {"charges": "−1/−2", "above_valence_edge_in_hse06_ev": 3.34, "below_conduction_edge_in_hse06_ev": 1.58, "above_valence_edge_in_r2scan_ev": 2.58}, {"charges": "+2/0", "above_valence_edge_in_hse06_ev": 2.13, "below_conduction_edge_in_hse06_ev": 2.79, "above_valence_edge_in_r2scan_ev": 1.41}], "vertical_levels": [{"from_charge": "+2", "to_charge": "+1", "above_valence_edge_in_hse06_ev": 3.08, "below_conduction_edge_in_hse06_ev": 1.84}, {"from_charge": "+1", "to_charge": "+2", "above_valence_edge_in_hse06_ev": 0.88, "below_conduction_edge_in_hse06_ev": 4.04}, {"from_charge": "+1", "to_charge": "0", "above_valence_edge_in_hse06_ev": 3.31, "below_conduction_edge_in_hse06_ev": 1.61}, {"from_charge": "0", "to_charge": "+1", "above_valence_edge_in_hse06_ev": 0.86, "below_conduction_edge_in_hse06_ev": 4.06}, {"from_charge": "0", "to_charge": "−1", "above_valence_edge_in_hse06_ev": 3.83, "below_conduction_edge_in_hse06_ev": 1.1}, {"from_charge": "−1", "to_charge": "0", "above_valence_edge_in_hse06_ev": 1.77, "below_conduction_edge_in_hse06_ev": 3.15}, {"from_charge": "−1", "to_charge": "−2", "above_valence_edge_in_hse06_ev": 4.29, "below_conduction_edge_in_hse06_ev": 0.63}, {"from_charge": "−2", "to_charge": "−1", "above_valence_edge_in_hse06_ev": 2.28, "below_conduction_edge_in_hse06_ev": 2.64}], "u_by_charge_in_hse06_ev": {"+1": -0.32, "0": 0.82, "−1": 0.55}, "states_in_hse06": [{"charge": "+2", "unpaired_electrons": 2, "carriers": "on or beside the defect", "lowest_of_the_charges_tried_at_fermi_levels": "below 2.13 eV", "formation_energy_in_r2scan_ev": 5.25, "correction_included_in_hse06_ev": 0.07, "bonds_of_the_added_Ir": "O at 1.90, O at 1.94, O at 2.02, O at 2.05, O at 2.05, O at 2.05 Å", "atoms_with_most_spin": [{"atom": "Ir105", "spin": 1.22}, {"atom": "O80", "spin": 0.32, "from_the_added_atom_angstrom": 1.9, "bonds": "Ir at 1.90, La at 2.60, La at 2.75, La at 2.82 Å"}, {"atom": "O44", "spin": 0.24, "from_the_added_atom_angstrom": 1.9, "bonds": "Ir at 1.94, La at 2.54, La at 2.70, La at 2.77 Å"}], "unpaired_electrons_tried_in_either_method": [0, 2, 4], "starts": {"HSE06": 1, "r²SCAN": 13}, "largest_force_ev_per_angstrom": 0.049, "relaxed_positions_of_atoms_that_moved_over_0.15_angstrom": {"La1": [8.23, 12.08, 6.63], "La3": [2.2, 10.89, 9.75], "La5": [5.96, 3.62, 11.71], "La6": [10.31, 12.11, 10.17], "La8": [2.95, 5.45, 10.39], "La9": [1.89, 2.1, 10.23], "La10": [10.18, 7.33, 5.61], "La11": [8.62, 9.25, 8.79], "La13": [8.5, 6.64, 11.8], "La15": [1.89, 1.11, 4.59], "La16": [1.79, 6.84, 4.04], "La17": [11.3, 1.71, 7.91], "La18": [7.78, 3.21, 5.95], "La19": [10.44, 9.95, 0.53], "La20": [12.09, 8.16, 9.84], "La24": [6.52, 5.3, 8.61], "La25": [4.8, 11.26, 6.86], "La26": [12.65, 10.45, 3.41], "La28": [5.09, 7.04, 2.1], "La29": [11.25, 4.06, 4.49], "La30": [8.08, 10.11, 3.73], "La31": [2.94, 7.96, 7.43], "La33": [2.14, 3.96, 1.58], "La35": [10.31, 5.31, 8.46], "La36": [7.68, 1.11, 1.26], "La37": [1.65, 4.33, 7.11], "La38": [5.09, 8.48, 10.03], "La39": [-0.34, 10.29, 6.46], "La40": [4.52, 4.28, 4.61], "La41": [2.13, 8.63, 0.42], "O42": [6.59, 15.41, 3.71], "O43": [10.19, 0.94, 12.52], "O44": [5.87, 2.77, 9.31], "O45": [8.05, 11.7, 11.28], "O46": [12.69, 5.34, 3.21], "O47": [3.89, 9.9, 8.49], "O48": [9.8, 11.03, 5.07], "O49": [8.21, 8.55, 5.79], "O51": [5.23, 5.72, 10.49], "O52": [11.13, 11.65, 2.16], "O54": [1.11, 9.39, 8.09], "O56": [0.15, 8.49, 4.98], "O57": [8.37, 9.33, 1.41], "O59": [8.5, 5.11, 7.09], "O60": [3.25, 3.55, 8.72], "O61": [6.13, 1.36, 6.82], "O62": [0.43, 0.13, 9.25], "O63": [2.93, 5.96, 5.8], "O64": [12.25, -0.29, 5.57], "O66": [6.6, 5.8, 0.99], "O69": [12.55, 2.79, 6.16], "O70": [12.08, 3.58, 9.05], "O72": [10.29, 7.65, 8.19], "O73": [12.28, 3.23, 0.17], "O74": [6.15, 5.91, 4.08], "O76": [9.9, 11.24, 7.99], "O77": [3.31, 2.25, 2.91], "O78": [2.85, 7.87, 10.26], "O79": [2.28, 11.68, 2.28], "O80": [3.6, 2.49, 6.25], "O81": [1.43, 6.18, 8.57], "O82": [11.51, 5.51, 6.37], "O83": [6.03, 8.77, 3.39], "O85": [7.38, 8.41, 10.58], "O86": [1.85, 6.02, 12.44], "O87": [4.01, 0.82, 8.7], "O88": [8.14, 12.59, 3.2], "O89": [9.55, 5.35, 0.9], "O90": [2.64, 8.6, 2.83], "O91": [9.7, 1.78, 9.67], "O93": [6.54, 11.15, 5.15], "O94": [5.62, 4.07, 6.87], "O95": [5.42, 7.3, 7.91], "O96": [8.59, 5.1, 10.11], "O97": [11.94, 8.77, 1.94], "O98": [3.53, 3.45, 11.73], "O99": [4.61, 8.72, 0.44], "O100": [10.26, 9.73, 10.3], "O101": [0.88, 9.78, 11.31], "O102": [10.8, 7.35, 11.73], "O104": [9.38, 1.56, 6.45]}}, {"charge": "+1", "unpaired_electrons": 1, "carriers": "on or beside the defect", "formation_energy_in_r2scan_ev": 6.73, "correction_included_in_hse06_ev": 0.02, "bonds_of_the_added_Ir": "O at 2.03, O at 2.04, O at 2.04, O at 2.07, O at 2.13, O at 2.14 Å", "atoms_with_most_spin": [{"atom": "Ir105", "spin": 0.7}], "other_minima": [{"uncorrected_energy_over_this_in_hse06_ev": 0.11, "unpaired_electrons": 3}], "unpaired_electrons_tried_in_either_method": [1, 3, 5], "starts": {"HSE06": 2, "r²SCAN": 20}, "largest_force_ev_per_angstrom": 0.026, "relaxed_positions_of_atoms_that_moved_over_0.15_angstrom": {"La2": [5.91, 0.22, 10.18], "La3": [2.13, 10.96, 9.69], "La6": [10.18, 12.03, 10.13], "La9": [2.09, 2.22, 10.22], "La10": [10.43, 7.86, 5.54], "La13": [8.58, 6.72, 11.81], "La14": [6.14, 7.79, 5.62], "La17": [11.13, 2.0, 7.94], "La24": [6.56, 5.32, 8.8], "La25": [4.68, 11.32, 6.86], "La28": [5.06, 7.02, 2.09], "La35": [10.73, 5.52, 8.39], "La37": [1.88, 4.39, 7.12], "La40": [4.7, 4.33, 4.72], "O42": [6.65, 15.36, 3.72], "O44": [5.95, 2.74, 9.54], "O45": [7.98, 11.79, 11.29], "O48": [10.26, 10.4, 4.87], "O49": [8.21, 8.7, 5.81], "O51": [5.06, 5.96, 10.33], "O54": [0.94, 9.5, 8.19], "O57": [8.38, 9.38, 1.41], "O58": [9.25, 3.13, 4.06], "O60": [3.43, 3.7, 8.74], "O61": [6.18, 1.28, 6.89], "O62": [0.14, -0.11, 8.86], "O66": [6.62, 5.81, 0.92], "O69": [12.6, 3.02, 6.23], "O70": [12.32, 3.64, 9.16], "O71": [9.95, 6.29, 3.82], "O72": [10.3, 7.79, 7.99], "O73": [12.28, 3.2, 0.21], "O74": [6.28, 5.95, 4.08], "O76": [9.67, 11.07, 7.99], "O77": [3.25, 2.04, 2.82], "O78": [2.73, 8.03, 10.4], "O80": [3.65, 2.61, 6.19], "O82": [11.93, 6.0, 6.17], "O83": [6.08, 8.76, 3.34], "O87": [3.9, 0.85, 8.78], "O89": [9.57, 5.37, 0.93], "O91": [9.73, 1.84, 9.79], "O92": [2.4, 12.75, 11.29], "O93": [6.38, 11.08, 5.08], "O94": [5.91, 4.12, 6.92], "O96": [8.76, 5.5, 9.86], "O97": [11.94, 8.82, 2.16], "O99": [4.6, 8.76, 0.45], "O100": [10.07, 9.67, 10.39], "O101": [0.72, 9.99, 11.29], "O102": [10.87, 7.43, 11.88], "Ir105": [4.83, 2.53, 7.85]}}, {"charge": "0", "unpaired_electrons": 2, "carriers": "on or beside the defect", "lowest_of_the_charges_tried_at_fermi_levels": "above 2.13 eV and below 2.79 eV", "formation_energy_in_r2scan_ev": 8.06, "bonds_of_the_added_Ir": "O at 1.90, O at 1.91, O at 2.04, O at 2.05 Å", "atoms_with_most_spin": [{"atom": "Ir105", "spin": 1.36}, {"atom": "O44", "spin": 0.27, "from_the_added_atom_angstrom": 1.9, "bonds": "Ir at 1.91, La at 2.46, La at 2.79, La at 2.91 Å"}, {"atom": "O80", "spin": 0.27, "from_the_added_atom_angstrom": 1.9, "bonds": "Ir at 1.90, La at 2.47, La at 2.52, La at 2.95 Å"}], "other_minima": [{"uncorrected_energy_over_this_in_hse06_ev": 0.38, "unpaired_electrons": 0}], "unpaired_electrons_tried_in_either_method": [0, 2, 4], "starts": {"HSE06": 2, "r²SCAN": 17}, "largest_force_ev_per_angstrom": 0.011, "relaxed_positions_of_atoms_that_moved_over_0.15_angstrom": {"La1": [8.01, 12.75, 7.41], "La2": [5.56, 0.09, 10.51], "La3": [2.37, 10.91, 9.89], "La4": [4.13, 10.2, 3.69], "La6": [10.27, 12.04, 10.16], "La8": [2.7, 5.45, 10.41], "La9": [1.74, 1.98, 10.2], "La10": [10.38, 7.69, 5.39], "La11": [8.38, 9.16, 8.64], "La12": [3.59, 0.46, 1.43], "La13": [8.57, 6.74, 11.68], "La14": [6.15, 7.45, 5.64], "La15": [1.9, 1.13, 4.71], "La17": [11.07, 1.99, 7.84], "La18": [7.98, 3.39, 5.75], "La21": [5.83, 0.75, 4.54], "La23": [6.44, 10.23, 0.51], "La24": [6.65, 5.3, 8.59], "La25": [4.79, 11.11, 7.07], "La26": [12.6, 10.41, 3.6], "La27": [10.13, 3.16, 11.41], "La28": [5.11, 7.07, 2.07], "La30": [8.06, 10.11, 3.96], "La32": [11.99, 1.1, 1.33], "La33": [2.13, 3.9, 1.61], "La38": [5.05, 8.24, 10.06], "La39": [-0.45, 10.43, 6.59], "La41": [2.08, 8.63, 0.5], "O43": [10.11, 0.96, 12.46], "O44": [5.78, 2.66, 9.44], "O45": [7.8, 11.71, 11.54], "O47": [3.82, 9.57, 8.52], "O48": [10.37, 10.02, 4.75], "O49": [8.19, 8.4, 5.69], "O50": [3.76, -0.26, 5.38], "O51": [5.02, 5.8, 10.15], "O53": [4.2, 9.1, 5.81], "O55": [7.74, 3.3, 0.48], "O57": [8.34, 9.33, 1.55], "O59": [9.9, 4.16, 6.83], "O60": [3.07, 3.46, 8.79], "O61": [6.28, 1.96, 6.75], "O62": [0.15, 0.3, 9.35], "O64": [12.06, -0.12, 5.65], "O67": [6.71, 11.08, 8.53], "O68": [5.6, 1.41, 12.5], "O69": [12.67, 2.94, 6.27], "O70": [11.74, 3.61, 9.36], "O72": [10.37, 7.94, 7.9], "O73": [12.15, 3.27, 0.17], "O75": [5.28, -0.7, 2.6], "O76": [9.64, 11.16, 7.94], "O77": [3.25, 2.29, 3.05], "O78": [2.66, 7.83, 10.37], "O79": [2.31, 11.68, 2.6], "O80": [3.74, 2.87, 6.22], "O81": [1.14, 6.13, 8.58], "O82": [12.12, 5.97, 5.99], "O83": [6.0, 8.83, 3.48], "O86": [1.81, 6.01, 12.51], "O87": [3.53, 0.05, 9.21], "O88": [8.22, 12.48, 3.18], "O91": [9.26, 1.5, 9.39], "O92": [2.34, 12.8, 11.61], "O93": [6.82, 11.45, 5.57], "O94": [6.52, 5.15, 6.35], "O95": [6.43, 7.54, 8.11], "O96": [8.79, 5.45, 9.76], "O97": [11.92, 8.71, 2.14], "O99": [4.56, 8.64, 0.39], "O100": [10.09, 9.73, 10.37], "O101": [0.76, 9.81, 11.43], "O102": [10.85, 7.45, 11.82], "O103": [4.45, -1.46, 11.71], "O104": [9.28, 1.36, 6.32], "Ir105": [4.72, 2.71, 7.84]}}, {"charge": "−1", "unpaired_electrons": 1, "carriers": "on or beside the defect", "lowest_of_the_charges_tried_at_fermi_levels": "above 2.79 eV and below 3.34 eV", "formation_energy_in_r2scan_ev": 10.13, "correction_included_in_hse06_ev": 0.1, "bonds_of_the_added_Ir": "O at 2.03, O at 2.04, O at 2.05, O at 2.05 Å", "atoms_with_most_spin": [{"atom": "Ir105", "spin": 0.76}], "unpaired_electrons_tried_in_either_method": [1, 3], "starts": {"HSE06": 1, "r²SCAN": 16}, "largest_force_ev_per_angstrom": 0.051, "relaxed_positions_of_atoms_that_moved_over_0.15_angstrom": {"La1": [7.97, 12.78, 7.41], "La2": [5.53, 0.17, 10.46], "La3": [2.38, 10.86, 9.91], "La4": [4.15, 10.19, 3.69], "La6": [10.21, 12.03, 10.16], "La8": [2.69, 5.42, 10.39], "La9": [1.74, 1.94, 10.18], "La10": [10.38, 7.7, 5.39], "La11": [8.37, 9.15, 8.58], "La12": [3.58, 0.42, 1.41], "La13": [8.57, 6.69, 11.61], "La14": [6.17, 7.45, 5.66], "La15": [1.94, 1.16, 4.73], "La17": [11.07, 1.96, 7.83], "La18": [7.99, 3.39, 5.71], "La21": [5.79, 0.78, 4.54], "La24": [6.58, 5.15, 8.57], "La25": [4.76, 11.12, 7.07], "La26": [12.61, 10.41, 3.61], "La27": [10.11, 3.15, 11.38], "La28": [5.13, 7.07, 2.08], "La29": [11.29, 4.18, 4.61], "La30": [8.05, 10.14, 3.97], "La32": [11.97, 1.12, 1.33], "La33": [2.15, 3.89, 1.61], "La37": [1.96, 4.37, 6.96], "La38": [5.07, 8.19, 10.04], "La39": [-0.44, 10.44, 6.61], "La41": [2.1, 8.6, 0.5], "O43": [10.1, 0.95, 12.45], "O44": [5.87, 2.69, 9.51], "O45": [7.81, 11.74, 11.49], "O47": [3.83, 9.55, 8.52], "O48": [10.38, 10.03, 4.75], "O49": [8.2, 8.44, 5.76], "O50": [3.75, -0.29, 5.37], "O51": [5.01, 5.77, 10.16], "O53": [4.2, 9.11, 5.82], "O55": [7.73, 3.29, 0.49], "O57": [8.34, 9.45, 1.59], "O58": [9.34, 3.08, 3.8], "O59": [9.91, 4.15, 6.8], "O60": [3.07, 3.42, 8.78], "O61": [6.3, 2.0, 6.7], "O62": [0.11, 0.27, 9.32], "O64": [12.07, -0.12, 5.66], "O67": [6.69, 11.1, 8.52], "O68": [5.59, 1.39, 12.5], "O69": [12.65, 2.94, 6.27], "O70": [11.74, 3.59, 9.35], "O72": [10.37, 7.91, 7.91], "O73": [12.13, 3.25, 0.16], "O74": [6.33, 5.91, 3.69], "O75": [5.3, -0.71, 2.59], "O76": [9.61, 11.15, 7.91], "O77": [3.24, 2.25, 3.0], "O78": [2.68, 7.8, 10.37], "O79": [2.33, 11.63, 2.59], "O80": [3.66, 2.82, 6.1], "O81": [1.14, 6.11, 8.58], "O82": [12.12, 5.98, 5.98], "O83": [6.02, 8.82, 3.51], "O85": [7.33, 8.51, 10.73], "O86": [1.8, 6.0, 12.5], "O87": [3.46, 0.04, 9.22], "O91": [9.25, 1.51, 9.37], "O92": [2.31, 12.77, 11.6], "O93": [6.79, 11.48, 5.57], "O94": [6.54, 5.15, 6.31], "O95": [6.42, 7.49, 8.11], "O96": [8.8, 5.35, 9.76], "O97": [11.92, 8.7, 2.15], "O99": [4.58, 8.63, 0.39], "O100": [10.1, 9.73, 10.35], "O101": [0.77, 9.76, 11.44], "O102": [10.82, 7.44, 11.83], "O103": [4.46, -1.44, 11.69], "O104": [9.28, 1.36, 6.31], "Ir105": [4.74, 2.72, 7.81]}}, {"charge": "−2", "unpaired_electrons": 0, "carriers": "on or beside the defect", "lowest_of_the_charges_tried_at_fermi_levels": "above 3.34 eV", "formation_energy_in_r2scan_ev": 12.7, "correction_included_in_hse06_ev": 0.32, "bonds_of_the_added_Ir": "O at 2.12, O at 2.13, O at 2.15, O at 2.15, La at 3.00 Å", "other_minima": [{"uncorrected_energy_over_this_in_hse06_ev": 0.1, "unpaired_electrons": 0}], "unpaired_electrons_tried_in_either_method": [0, 2, 4], "starts": {"HSE06": 2, "r²SCAN": 16}, "largest_force_ev_per_angstrom": 0.015, "relaxed_positions_of_atoms_that_moved_over_0.15_angstrom": {"La1": [7.96, 12.8, 7.38], "La2": [5.53, 0.22, 10.42], "La3": [2.41, 10.84, 9.92], "La4": [4.16, 10.19, 3.67], "La6": [10.16, 12.03, 10.15], "La7": [8.06, 4.78, 2.46], "La8": [2.69, 5.4, 10.39], "La9": [1.72, 1.93, 10.17], "La10": [10.4, 7.72, 5.39], "La11": [8.37, 9.14, 8.53], "La12": [3.59, 0.39, 1.38], "La13": [8.58, 6.65, 11.56], "La14": [6.19, 7.46, 5.68], "La15": [1.96, 1.17, 4.72], "La17": [11.07, 1.95, 7.83], "La18": [8.03, 3.38, 5.69], "La21": [5.76, 0.82, 4.55], "La24": [6.52, 5.03, 8.54], "La25": [4.76, 11.11, 7.06], "La26": [12.62, 10.4, 3.61], "La27": [10.1, 3.16, 11.35], "La28": [5.15, 7.08, 2.09], "La29": [11.32, 4.19, 4.62], "La30": [8.04, 10.18, 3.96], "La32": [11.97, 1.14, 1.32], "La33": [2.17, 3.88, 1.63], "La35": [10.84, 5.54, 8.28], "La37": [2.06, 4.3, 6.97], "La38": [5.09, 8.15, 10.02], "La39": [-0.43, 10.46, 6.62], "La41": [2.12, 8.6, 0.5], "O42": [6.74, 15.37, 3.38], "O43": [10.1, 0.95, 12.45], "O44": [5.89, 2.72, 9.56], "O45": [7.83, 11.76, 11.45], "O46": [12.74, 5.32, 3.16], "O47": [3.84, 9.53, 8.51], "O48": [10.38, 10.05, 4.74], "O49": [8.21, 8.47, 5.8], "O50": [3.74, -0.3, 5.36], "O51": [5.02, 5.75, 10.17], "O53": [4.19, 9.1, 5.81], "O55": [7.74, 3.29, 0.5], "O57": [8.34, 9.53, 1.6], "O58": [9.37, 3.08, 3.79], "O59": [9.95, 4.13, 6.78], "O60": [3.0, 3.42, 8.85], "O61": [6.35, 2.02, 6.63], "O62": [0.09, 0.26, 9.29], "O64": [12.09, -0.13, 5.65], "O67": [6.69, 11.12, 8.5], "O68": [5.59, 1.37, 12.49], "O69": [12.66, 2.92, 6.28], "O70": [11.72, 3.57, 9.37], "O72": [10.37, 7.9, 7.92], "O73": [12.13, 3.25, 0.15], "O74": [6.38, 5.94, 3.68], "O75": [5.32, -0.71, 2.58], "O76": [9.6, 11.15, 7.89], "O77": [3.23, 2.19, 2.93], "O78": [2.7, 7.8, 10.37], "O79": [2.35, 11.59, 2.57], "O80": [3.64, 2.77, 5.93], "O81": [1.15, 6.11, 8.57], "O82": [12.12, 5.99, 5.98], "O83": [6.05, 8.82, 3.51], "O85": [7.35, 8.51, 10.7], "O86": [1.8, 6.0, 12.5], "O87": [3.46, 0.03, 9.19], "O88": [8.22, 12.55, 3.22], "O91": [9.23, 1.51, 9.35], "O92": [2.3, 12.75, 11.58], "O93": [6.77, 11.49, 5.55], "O94": [6.6, 5.17, 6.28], "O95": [6.41, 7.48, 8.1], "O96": [8.83, 5.27, 9.77], "O97": [11.93, 8.7, 2.15], "O99": [4.6, 8.64, 0.39], "O100": [10.12, 9.73, 10.34], "O101": [0.79, 9.74, 11.44], "O102": [10.82, 7.44, 11.83], "O103": [4.47, -1.43, 11.65], "O104": [9.31, 1.34, 6.3], "Ir105": [4.72, 2.76, 7.76]}}]}